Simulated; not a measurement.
{"film": "amorphous InGaZnO₄ of low density (5.24 g/cm³)", "defect": "one H in an oxygen vacancy", "method": "Plane-wave PAW DFT in VASP 6.6.1, with the potentials In_d, Ga_d_GW, Zn, O and H, at 450 eV, in a periodic amorphous cell of about 72 metal atoms, made self-consistent at the one k-point (¼, ¼, ¼). Each run begins with a rough one in PBEsol, which in a charged cell gives a BRMIX warning, as it starts from neutral atoms. Every run is a single point at a structure that r²SCAN relaxed in our DFT code, in a cell that a learned potential had quenched. A defect's structure is a minimum from a search about one site. It needn't be the lowest there, nor its charge the stable one. The cell has one defect for about 100 O, and a uniform background cancels any charge. Its O are matched to the perfect film's by the least movement, which also names any vacant site, and a distance from the defect is from the nearest of that site and its H. r²SCAN and LAK are meta-GGAs, and HSE06 is a screened hybrid. A shift is a core electron's binding energy, as XPS sees it, less its element's mean in the perfect cell. An initial-state shift has no hole, and is that of the depth of r²SCAN's 1s level, for the metals too. A shift with the hole comes from the cost in total energy of taking an electron from one atom's O 1s, In 3d, Ga 2p or Zn 2p shell and out of the cell, while the valence electrons relax, without spin, and the atoms and the other core electrons are held. That cost less the 1s level's depth is set against its mean over eight O, or two atoms of that metal, drawn at random from the perfect cell, and the difference is added to the initial-state shift. A defect's cell is aligned with the perfect one on the levels of the half of the atoms that lie furthest from the defect. The atoms described are any hydroxyl's O, the nearest metal to any H on metal and, where electrons are trapped, the nearby metal or pair of metals whose spheres gain most s electrons in r²SCAN. Beside an H, those must also match the metals that hold the electrons in our DFT code. If that leaves no O or no metal, the most changed one is added, which is that within 4 Å whose 1s level the defect moves most, up or down. In, Ga and Zn count as bonded to O within 2.65, 2.35 and 2.5 Å, and to H within 2.45, 2.2 and 2.25, and H to O within 1.3.", "film's_making": "The film is modelled by 8 cubic, periodic and stoichiometric cells of 168 atoms, with no surface and no hydrogen of their own. A learned potential cooled each from a melt, at 10 K/ps from 1,900 to 700 K, in a swollen box that it then released, which left it less dense, with wider voids. r²SCAN relaxed the cells to zero pressure, though a cube keeps a shear stress of about 1 GPa, and aged them: it put a vacancy (neutral, and +2) or a proton at each O, or a hydride beside each metal atom, relaxed, undid that and relaxed again, and kept any form that was over 0.04 eV lower with no O–O or metal–metal bond. A wider search can still find lower ones. A sputtered or ALD film isn't made so, and its structure may differ.", "known_errors": "An initial-state shift can have the wrong sign beside a defect: in our first 450 or so defects, r²SCAN's hole added 0.4 to 1.0 eV at a hydroxyl, and took 0.3 to 1.0 eV from a metal with trapped electrons, 0.2 ± 0.1 from a hydride's metal and 0.1 ± 0.2 from an O beside a vacancy. Beside a charged defect that was alone, with no free carriers, the shifts would be roughly 0.2 eV higher for each positive charge and lower for each negative one, which can be 100% of them, and that isn't added. The few drawn atoms leave the zero of the shifts with a hole unsure by about 0.04 eV, or 8% of a shift of 0.5 eV. In five defects' cells, a cutoff of 600 eV or four k-points moved r²SCAN's shifts by at most 0.01 eV, or 2% of their mean size. Between gases, such shifts were within about 5% of those of PySCF with all electrons, though each metal had only two or three gases. No larger cell was tried, and no second code has repeated a film.", "lab_check": "Against hydroxyls' measured O 1s shifts in eight crystalline hydroxides and oxyhydroxides, r²SCAN's were 14% (0.16 eV) off on average, mostly too small, which passes our bar of 25%. LAK's and HSE06's were 12% off. In amorphous InGaZnO₄, ZnGa₂O₄ and ZnAl₂O₄, seven separations of O 1s from a metal's line, less the same in that metal's own oxide, were 92% (0.23 eV) off in r²SCAN, which misses that bar, though the sources themselves scatter by 0.1 to 0.3 eV. The shifts of metal–metal bonds in GaSe and InSe had the right sign and were 33% too small, but are too few for a test. No shift at a vacancy or a hydride was checked.", "series": "XPS shifts: single H atoms in oxygen vacancies in amorphous InGaZnO₄ of low density (5.24 g/cm³)", "cell": {"name": "cell 1, site 128", "atoms_with_no_defect": "In24 Ga24 Zn24 O96", "side_Å": 13.43, "film's_density_g/cm³": 5.24}, "charge": "−1", "hydrogen_is": "H on metal", "metals_about_the_vacant_site_in_the_perfect_film": "GaZn2", "atoms_within_4_Å_of_the_defect_or_described_below,_by_their_numbers_in_this_cell,_xyz_in_Å": "the vacant site: -1.07 -1.11 0.97; H 167: 0.00 0.00 0.00; Zn 55: -1.32 -1.09 -0.35; Zn 70: -0.84 -2.31 1.99; Ga 46: -1.57 0.21 1.85; In 15: 1.71 -0.47 -0.21; O 129: 1.00 -0.79 -2.17; O 98: -0.02 1.18 2.27; O 83: -0.95 -2.88 -1.05; O 152: -2.57 1.16 0.56; O 138: -2.10 -0.25 -1.91; O 94: 1.00 2.60 -0.69; O 78: 2.49 -0.42 1.73; O 86: 1.12 -2.98 2.16; O 131: -1.20 -2.16 3.98; Zn 64: 0.44 2.87 1.35; O 92: -1.32 -4.25 1.68; O 126: -2.62 0.42 3.35; Ga 27: 0.64 -2.60 -1.88; O 103: 1.97 -2.59 -0.58; O 117: 3.27 0.89 -0.52; Ga 31: -0.63 3.09 -1.45; Zn 50: -2.05 -4.24 -0.23; Ga 42: 1.65 0.80 3.02; Ga 29: -1.32 0.43 -3.40; O 81: -1.20 3.58 0.41; Ga 35: 2.61 2.33 -1.49; O 127: -0.22 2.01 -3.31; O 150: 2.49 2.33 2.01", "about_this_form": ["A wider search in r²SCAN has since found a lower form at this site and charge.", "Its H is bonded as at charge +1, and metals nearby trap the two further electrons. Except in Ga-rich films with no In, such forms nearly always lie over their site's form at +1 in HSE06, even with the Fermi level at the conduction edge."], "atoms": [{"line": "O 1s of atom 129", "is": "the most changed O within 4 Å", "neighbours_(and_how_many_O_each_metal_has)": "Ga at 1.87 Å (4 O), In at 2.04 Å (5 O), In at 2.11 Å (4 O)", "from_the_defect_Å": 2.51, "in_the_perfect_film": "Ga at 1.93 Å (4 O), In at 2.10 Å (5 O), In at 2.23 Å (6 O), Zn at 2.39 Å (4 O)", "moved_from_there_Å": 0.38, "initial-state_shift_in_r²SCAN_eV": -0.57, "of_which_the_change_from_the_perfect_film_eV": -0.77, "shift_with_the_hole_eV": {"r²SCAN": -0.53, "LAK": -0.53, "HSE06": -0.54}}, {"line": "Zn 2p of atom 55", "is": "the nearest metal to an H on metal", "neighbours": "O at 1.94 and 1.96 Å; H at 1.75 Å; nearest metal Ga at 2.56 Å", "from_the_defect_Å": 1.34, "in_the_perfect_film": "O at 1.86, 1.87, 1.96 and 2.39 Å; nearest metal Ga at 2.71 Å", "moved_from_there_Å": 0.54, "initial-state_shift_in_r²SCAN_eV": 0.84, "of_which_the_change_from_the_perfect_film_eV": 0.92, "shift_with_the_hole_eV": {"r²SCAN": 0.07, "LAK": 0.05, "HSE06": 0.01}}, {"line": "Ga 2p of atom 46", "is": "a metal with a share of the trapped electrons", "neighbours": "O at 1.84, 1.88 and 1.89 Å; nearest metal Zn at 2.56 Å", "from_the_defect_Å": 1.67, "in_the_perfect_film": "O at 1.82, 1.83, 1.83 and 1.85 Å; nearest metal Zn at 3.09 Å", "moved_from_there_Å": 0.23, "s_electrons_gained_in_r²SCAN": 0.06, "initial-state_shift_in_r²SCAN_eV": -0.28, "of_which_the_change_from_the_perfect_film_eV": 0.46, "shift_with_the_hole_eV": {"r²SCAN": -0.77, "LAK": -0.79, "HSE06": -0.83}}, {"line": "Zn 2p of atom 70", "is": "a metal with a share of the trapped electrons", "neighbours": "O at 2.02, 2.03 and 2.07 Å; nearest metal Ga at 2.63 Å", "from_the_defect_Å": 1.59, "in_the_perfect_film": "O at 1.88, 1.97, 1.98 and 2.02 Å; nearest metal Ga at 2.98 Å", "moved_from_there_Å": 0.4, "s_electrons_gained_in_r²SCAN": 0.05, "initial-state_shift_in_r²SCAN_eV": 0.55, "of_which_the_change_from_the_perfect_film_eV": 0.99, "shift_with_the_hole_eV": {"r²SCAN": -0.06, "LAK": -0.03, "HSE06": -0.13}}], "other_atoms_within_4_Å": {"columns": "the atom (and its neighbours), its distance from the defect in Å, its initial-state shift in r²SCAN, and the change in that from the perfect film, in eV", "rows": ["In 15 (4 O and 1 H, was 5 O) 1.78 -0.20 -0.24", "O 98 (Ga2Zn) 2.56 -0.58 -0.03", "O 83 (GaZn2) 2.68 -0.23 0.13", "O 152 (InGa2) 2.76 -0.63 -0.06", "O 138 (InGaZn) 2.85 -0.45 -0.28", "O 94 (Ga2Zn) 2.87 -0.14 -0.04", "O 78 (InGa2Zn) 3.06 -0.17 -0.02", "O 86 (Ga2Zn) 3.11 -0.28 -0.07", "O 131 (InGaZn) 3.19 -0.03 0.03", "Zn 64 (5 O) 3.21 -0.37 0.06", "O 92 (GaZn3) 3.22 0.26 -0.02", "O 126 (In2Ga) 3.24 -0.53 -0.09", "Ga 27 (4 O) 3.27 -0.26 -0.09", "O 103 (InGa2) 3.30 -0.18 -0.34", "O 117 (InGaZn2) 3.43 0.14 0.12", "Ga 31 (5 O, was 4 O) 3.47 -0.15 -0.01", "Zn 50 (4 O) 3.49 -0.26 0.04", "Ga 42 (5 O) 3.53 -0.12 -0.10", "Ga 29 (4 O) 3.67 -0.16 0.07", "O 81 (InGa2Zn) 3.80 -0.40 0.10", "Ga 35 (4 O) 3.80 -0.10 0.12", "O 127 (In2Ga2, was In2Ga) 3.88 0.01 0.09", "O 150 (InGaZn2) 3.95 -0.03 0.03"]}, "initial-state_shifts_in_r²SCAN_of_the_cell's_95_O": {"mean_change_from_the_perfect_film_of_the_16_within_4_Å_eV": -0.08, "greatest_eV": {"here": 0.69, "at_the_same_sites_in_the_perfect_film": 0.74}, "number_over_+0.8_eV": {"here": 0, "at_the_same_sites_in_the_perfect_film": 0}}, "rough_addition_to_the_shifts_beside_the_defect_if_it_were_alone,_with_no_background_or_free_carriers,_as_a_point_charge_in_the_film's_calculated_static_permittivity_eV": -0.25, "mean_seconds_for_one_hole_on_16_vCPUs,_with_the_last_two_starting_from_r²SCAN's_orbitals": {"the start in PBEsol": 288, "r²SCAN": 432, "LAK": 475, "HSE06": 2562}, "run_times": ["r²SCAN ground state, with core levels and field gradients, in VASP, 2 runs (168 atoms): 1,159 to 1,399 s each on 16 vCPUs (AMD EPYC).", "single points with a core hole in r²SCAN, then LAK, then HSE06, in VASP, 4 runs (168 atoms): 3,244 to 4,686 s each on 16 vCPUs (AMD EPYC, Intel Xeon).", "LAK ground state, with core levels and field gradients, in VASP (168 atoms): 648 s on 16 vCPUs (AMD EPYC).", "HSE06 ground state, with core levels and field gradients, in VASP (168 atoms): 3,001 s on 16 vCPUs (AMD EPYC)."]}